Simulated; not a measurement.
{"formula": "Na2CaIrCl8", "space_group": "P2/m", "property": "orbital make-up of the electronic states", "method": {"name": "r²SCAN+rVV10, with Löwdin's projections of the states", "program": "our DFT code", "known_error": "In our tests on 61 crystals, our DFT code and VASP agreed within 0.05 eV on a centre and 1 point on a share nine times in ten, but another choice of orbitals often changes a share by 10 to 60% of itself, and typically moves a centre by 0.1 eV, or by 0.3 for an early metal's d and 0.7 for a metal's p."}, "notes": ["Our DFT code projects the states on free atoms' orbitals, made orthogonal by Löwdin's method, and our own script averages over energy, so counts and shares are approximate.", "A shell's centre is the mean energy of the middle 80% of its filled states, over all its element's atoms, and its marks are the means around their 10% and 90% points. Its count includes its share of the bonds, so a formally empty shell has one too.", "Energies are from the valence-band top, and states are counted down to −12 eV, or −17 for Cl 3p. A shell may have gaps between its marks, so its centre is a mean and needn't be a level. Weight in a distant band can pull a mark far out, and the centre too.", "The shares of the highest filled and the lowest empty state are means over any states that are degenerate with them. Those within 0.3 eV can differ, since a flatter band nearby can outweigh that state.", "The rest of the states lies in shells that aren't named, such as most elements' outer s, or in no orbital, as between the atoms. Most metals' empty p shells aren't projected on, so their neighbours' counts and shares take in part of that weight.", "The empty d shell of Ca is projected on for the shares, and not for the counts.", "The d shell of Ca is wide enough to take in part of the neighbours' states, so its weight in the filled states can be too high.", "These states are calculated without spin–orbit coupling, which would split Ir 5d.", "The remaining notes are on the crystal's structure and ground state.", "Without a U, the gap in r²SCAN+rVV10 of a compound with moments on an open d shell can be several times too narrow.", "The magnetic orders were compared without spin–orbit coupling, which is strong on Ir, and can change which is lowest.", "r²SCAN+rVV10 can choose the wrong magnetic order, or give one to a crystal that really has none."], "values": {"filled_shells": {"Ir 5d": {"electrons_per_atom": 7.1, "centre_eV": -3.16, "lower_mark_eV": -5.2, "upper_mark_eV": -0.3}, "Cl 3p": {"electrons_per_atom": 5.5, "centre_eV": -2.2, "lower_mark_eV": -4.7, "upper_mark_eV": -0.8}}, "shares_within_0.3_eV_of_the_valence_band_top_percent": {"Cl 3p": 53, "Ir 5d": 45, "the rest": 1}, "shares_within_0.3_eV_of_the_conduction_band_bottom_percent": {"Ir 5d": 55, "Cl 3p": 44, "the rest": 1}, "shares_of_the_highest_filled_state_percent": {"Cl 3p": 54, "Ir 5d": 45, "the rest": 1}, "shares_of_the_lowest_empty_state_percent": {"Ir 5d": 56, "Cl 3p": 42, "the rest": 1}}, "structure": {"cell": {"a": 5.931, "b": 7.94, "c": 6.291, "beta": 90.79}, "sites": [["Na", "2i", 0, 0.2515, 0], ["Ca", "1g", 0.5, 0, 0.5], ["Ir", "1h", 0.5, 0.5, 0.5], ["Cl", "2m", 0.232, 0, 0.1696], ["Cl", "2n", 0.2859, 0.5, 0.1899], ["Cl", "4o", 0.2693, 0.2895, 0.6406]], "relaxed_in": "r²SCAN+rVV10", "starting_structure": "a calculated one from the Alexandria database"}, "ground_state": {"method": "r²SCAN+rVV10", "program": "our DFT code", "energy_above_hull_meV_per_atom": 72, "magnetic_order": "antiferromagnetic"}, "run_times": {"this_property": ["Our DFT code, r²SCAN+rVV10 single point with density of states, 2 runs (24 atoms, 4×4×4 k-mesh, 7×7×7 k-mesh for the density of states, spin-polarised): 57 s to 3.5 min each on 16 vCPUs.", "Of these, the runs added for the analysis of the shells (methods run: r²SCAN+rVV10) used 15 vCPU-minutes.", "Of these, the runs added for the analysis of the band edges (methods run: r²SCAN+rVV10) used 56 vCPU-minutes.", "A calculation may also rest on runs that weren't added for it."]}}